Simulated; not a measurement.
{"formula": "Zr3Co2NiAl3", "space_group": "P-62m", "property": "optical response and colour of a metal", "method": {"name": "r²SCAN", "program": "dft", "known_error": "In our tests on 21 metals, its reflectance near 633 nm missed the measured one by 4 percentage points in the median, but by 19 to 28 in copper, TiN and AuAl₂, and in an earlier test by 38 in VN."}, "notes": ["The spectrum is that of independent particles, without local fields or spin–orbit coupling. The free electrons' damping isn't calculated, but taken as 0.1 eV. The transitions between bands are smeared by 0.1 eV, and their lifetimes, which would smooth peaks and dips, are left out.", "A reflectance is a flat surface's at normal incidence, and the colour is that of its mirror reflection in daylight. They and ε are means over polarisations. The film is free-standing and has that mean ε, and the sunlight is AM1.5G. The sphere is far smaller than the wavelength, and a value for a range is a mean over photon energy.", "These are the figures of the magnetic order that is given, and can change much with that order. The plasma energy and colour can be far off if the moments are false.", "The lowest plasmon is taken as the first energy at which ε₁ rises through zero with an ε₂ under 2, or under 5 if that zero is sharp. The strongest peak of energy loss can lie far higher. Over 8 eV ε₁ often grazes zero, so the plasmon can be many eV wide, and another zero could have counted. Its energy hasn't been tested against measurement.", "The remaining notes are on the crystal's structure and ground state.", "r²SCAN can give a metal moments that are too large, or that the real one lacks, and can choose the wrong order."], "values": {"unscreened_plasma_energy_of_free_electrons_eV": 2.71, "least_unscreened_plasma_energy_over_polarisations_eV": 1.9, "polarisation_of_plasmon_and_onset": "along c", "lowest_plasmon_eV": 16.7, "interband_onset_eV": null, "reflectance_percent": {"450 nm": 56, "550 nm": 61, "633 nm": 60, "650 nm": 59}, "permittivity_at_633_nm": {"ε1": 5.6, "ε2": 34}, "interband_ε2": {"0.5 eV": 26, "0.75 eV": 22, "1 eV": 25, "1.25 eV": 33, "1.5 eV": 33, "2 eV": 34, "3 eV": 18, "5 eV": 7.3}, "colour_CIELAB": {"L*": 82, "a*": 1, "b*": 4, "C*": 4}, "sunlight_absorbed_by_an_opaque_piece_percent": 43, "daylight_through_a_10_nm_film_percent": 16, "width_of_hyperbolic_range_eV": 0.0, "absorption_of_a_small_sphere_in_water_um2_per_um3": {"400 to 700 nm": 12, "700 to 1350 nm": 2.9}, "mean_interband_ε2_from_800_to_2500_nm": 27}, "structure": {"cell": {"a": 6.966, "c": 3.37}, "sites": [["Zr", "3f", 0.411, 0, 0], ["Co", "2d", "1/3", "2/3", 0.5], ["Ni", "1a", 0, 0, 0], ["Al", "3g", 0.7504, 0, 0.5]], "relaxed_in": "r²SCAN", "starting_structure": "a calculated one from the Open Quantum Materials Database"}, "ground_state": {"method": "r²SCAN", "program": "dft", "energy_above_hull_meV_per_atom": 0, "magnetic_order": "antiferromagnetic"}, "notes_on_the_results": {"notes": ["The free electrons' plasma energy is 2.71 eV (1.9 across c and 3.9 along c). The plasmon is given for light polarised along c, where the crystal conducts best. That polarisation's ε₁ first rises through zero at 0.68 eV, but with an ε₂ of 18 that is too damped to count as a plasmon. The lowest zero that is sharp, or has little loss, is the plasmon at 16.70 eV.", "Up to 8 eV, the mean ε₂ of the transitions between bands has a local peak of 37 at 1.7 eV. For light polarised along c, the ε₂ of the transitions between bands is already over 1 at 0.3 eV, the lowest energy that is looked at, so no onset is given. A clear window, in which it stays under 1 just above the plasmon, is looked for only where the plasmon lies under 5 eV.", "The absorption of a small sphere of it in water has no strong, clear peak between 0.5 and 5 eV, but rises to 69 μm² per μm³ by 5 eV. The sphere's plasmon needs ε₁ near −3.5 and a small ε₂.", "From 2.29 eV to 2.98 eV, ε₁ is negative for one polarisation and positive for another, and that is the widest of several such stretches. But to count as hyperbolic it has to be larger in size than ε₂ in both, and no such range is 0.05 eV wide. Within that stretch it comes nearest at 2.40 eV, where ε is −3.1 + 21i across c and 3.3 + 21i along c."]}, "run_times": {"this_property": ["r²SCAN single point with independent-particle optics (9 atoms, 735 k-points, 74 empty bands, k·p interpolation between the k-points, spin-polarised): 14 min on 16 vCPUs (AMD EPYC)."]}}